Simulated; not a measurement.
{"formula": "SrPt2", "space_group": "Fd-3m", "property": "surface energy and work function", "of": {"face": "(1 1 1)", "termination": "half a plane of Pt, with Sr at 0.57 Å beneath it as cut"}, "method": {"name": "r²SCAN on a slab", "program": "dft", "known_error": "In our r²SCAN tests, work functions were 0.2 eV too low on average and up to 0.7 (37 faces of 16 crystals), and five elements' mean surface energies within 21% of measurement; compounds' are untested."}, "notes": ["The surface stress is rough: in our test on one face of a metal, it went from 0.8 to 1.9 N/m with the mesh and the thickness.", "The cut leaves half of one plane on each side, and a face that ends in a whole plane can have very different values.", "The cut breaks 34.0 Sr–Pt (3.24 Å), 11.3 Pt–Pt (2.77 Å) and 11.3 Sr–Sr (3.39 Å) bonds per nm², for the two new faces together.", "The slab is bare and stoichiometric. A learned potential (PET-OMat) chose its cut and starting positions, from which r²SCAN relaxed it. A reconstruction may have been missed, and no other thickness was tried.", "The values leave out spin–orbit coupling."], "structure": {"origin_choice": 2, "cell": {"a": 7.821}, "sites": [["Sr", "8a", 0.125, 0.125, 0.125], ["Pt", "16d", 0.5, 0.5, 0.5]], "relaxed_in": "r²SCAN", "starting_structure": "a calculated one from the Materials Project", "slab": {"atoms": 36, "thickness_A": 13.5, "surface_cell": {"a": 5.53, "b": 9.58, "gamma": 90.0}}}, "values": {"surface_energy_J_per_m2": 1.16, "work_function_eV": 2.67, "tensile_surface_stress_averaged_over_directions_N_per_m": 2.6, "outer_atoms_move_out_from_slab_middle_A": {"Pt": -0.15}}, "ground_state": {"method": "r²SCAN", "program": "dft", "energy_above_hull_meV_per_atom": 0, "magnetic_order": "none"}, "notes_on_the_results": {"notes": ["Another cut of this face gives 1.21 J/m², as the mean of its two sides."]}, "run_times": {"this_property": ["The learned potential PET-OMat, first guess at the structure, which DFT may not use (6 atoms): 7 s on 4 vCPUs (Intel Xeon).", "The learned potential PET-OMat, screening and relaxations of candidate slabs, 3 runs (at most 112 atoms): from 34 s (1 face) to 84 s (7 faces) on 16 vCPUs (AMD EPYC), summing to 2.5 min.", "r²SCAN relaxation in a fixed cell, 2 runs (cell with vacuum, 4 steps): 36 s (18 atoms, 49 k-points) and 2.4 min (48 atoms, 25 k-points) on 4 vCPUs.", "r²SCAN relaxation in a fixed cell, 5 runs (cell with vacuum): from 32 s (24 atoms, 49 k-points, 4 steps) to 90 s (48 atoms, 28 k-points, 4 steps) on 16 vCPUs (AMD EPYC), summing to 4.9 min.", "r²SCAN single point, 6 runs: from 36 s (6 atoms, 1,500 k-points) to 2.6 min (12 atoms, 900 k-points) on 4 vCPUs, summing to 7.5 min.", "r²SCAN single point (36 atoms, 60 k-points, cell with vacuum): 4 s on one H100 GPU.", "r²SCAN single point, 6 runs: from 35 s (24 atoms, 100 k-points, cell with vacuum) to 2.0 min (48 atoms, 50 k-points, cell with vacuum) on 16 vCPUs (AMD EPYC), summing to 7.1 min.", "Together these used 4.6 vCPU-hours and 4 s of an H100.", "These runs were for 7 cuts of its faces together."]}}